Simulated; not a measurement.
{"formula": "Ta5NbMo4", "space_group": "P4/mmm", "property": "electric field gradients and quadrupole couplings", "method": {"name": "r²SCAN", "program": "dft", "known_error": "In our tests on 74 crystals, 83 quadrupole couplings of various elements lay typically 10% from the measured ones, and within 25% four times in five, though small ones can be far off."}, "notes": ["The gradients are for atoms at rest. Vzz is the tensor's principal value of largest size. A coupling is the size of eQVzz/h, for the isotope's tabulated quadrupole moment Q (Stone, IAEA, INDC(NDS)-0833, 2021). A site's number counts its element's sites in the structure's order.", "Spin–orbit coupling is left out, which can move the gradients at and beside Ta. In our tests it moved some heavy elements' by next to nothing, and Bi's in Bi₂Se₃ by over half."], "caution": "Some of these results are doubtful; see the notes after them.", "structure": {"cell": {"a": 3.226, "c": 16.246}, "sites": [["Ta", "1a", 0, 0, 0], ["Ta", "2g", 0, 0, 0.1972], ["Ta", "2g", 0, 0, 0.3933], ["Nb", "1d", 0.5, 0.5, 0.5], ["Mo", "2h", 0.5, 0.5, 0.0987], ["Mo", "2h", 0.5, 0.5, 0.2974]], "relaxed_in": "r²SCAN", "starting_structure": "a calculated one from the Alexandria database"}, "values": {"sites": {"Ta1": {"Vzz_1e21_V_per_m2": null}, "Ta2": {"Vzz_1e21_V_per_m2": -2.08, "asymmetry": 0.0, "isotope": "181Ta", "quadrupole_coupling_size_MHz": 160, "highest_NQR_line_MHz": 34.2}, "Ta3": {"Vzz_1e21_V_per_m2": 3.96, "asymmetry": 0.0, "isotope": "181Ta", "quadrupole_coupling_size_MHz": 303, "highest_NQR_line_MHz": 65.0}, "Nb": {"Vzz_1e21_V_per_m2": -0.76, "asymmetry": 0.0, "Vzz_axis": "along c", "isotope": "93Nb", "quadrupole_coupling_size_MHz": 5.86, "highest_NQR_line_MHz": 0.977}, "Mo1": {"Vzz_1e21_V_per_m2": null}, "Mo2": {"Vzz_1e21_V_per_m2": null}}}, "ground_state": {"method": "r²SCAN", "program": "dft", "energy_above_hull_meV_per_atom": 13, "magnetic_order": "none"}, "notes_on_the_results": {"notes": ["In 10²¹ V/m², Vzz comes out as −0.65 (asymmetry 0.00) at Ta1, −0.01 (asymmetry 0.00) at Mo1 and −0.28 (asymmetry 0.00) at Mo2. That isn't given as a value, since it changes much with the k-points.", "At Nb, a coarser mesh of k-points changes the gradient by 23%.", "By Löwdin's projections, Nb's d orbitals hold 4.41 electrons, and dxy + dx²−y² − (dxz + dyz)/2 − dz² is −0.02, with z along the axis of Vzz. These counts move charge from anions to cations, so they compare only between sites with like neighbours, and to about 0.03 electron. A positive imbalance makes Vzz more positive, but uneven p orbitals, which aren't counted, often outweigh it.", "At Ta2 and Ta3, a coarser mesh of k-points may change the gradient by up to a quarter, or by 0.04 × 10²¹ V/m² where it is small."]}, "run_times": {"this_property": ["r²SCAN single point with electric field gradients, 2 runs (10 atoms): 9 s (1,176 k-points) and 18 s (2,352 k-points) on 16 vCPUs (AMD EPYC).", "r²SCAN single point (10 atoms, 484 k-points): 16 s on 4 vCPUs (AMD EPYC).", "Together these used 8.3 vCPU-minutes."]}}